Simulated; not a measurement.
{"material": "amorphous B₆₀N₂₇H₈Si₅ at 2.475 g/cm³", "family": "covalent amorphous films", "design": {"base": "B", "second": "N", "second_percent": 27, "third": "Si", "third_percent": 5, "fourth": "H", "fourth_percent": 8, "packing": 86}, "nominal_atomic_percent": {"B": 60.0, "H": 8.0, "N": 27.0, "Si": 5.0}, "method": "One cell of this glass, which learned potentials quenched from the melt and DFT then relaxed. One cell's values scatter about the glass's. Springs hindered gas molecules from forming while it was hot, and where there is Si they also hinder any O from bonding to C or H. The density is an input. So fast a quench leaves far more dangling bonds than a real film has, and the composition may really crystallise or unmix. VASP then calculated the cells in r²SCAN+rVV10 at one k-point, without spin. A learned potential proposes how the ions follow a strain or a field, and directions in which it slides are pinned. That can leave one cell's modulus a fifth too high. The moduli are Voigt's averages, an upper bound. Neighbours are counted within 0.4 Å of the sum of their covalent radii but not across four-membered rings, and their means are over the atoms other than hydrogen. The mean bond length averages each kind of bond's median, and leaves out bonds to hydrogen. The formation energy is from the elements' crystals and molecules, with no correction. The electrons' responses are plain r²SCAN's. The spectrum is of independent electrons on a finer mesh, with the empty bands raised by HSE06's shift. The index is at 633 nm, from ε∞ in a finite field, with that spectrum's dispersion.", "check_against_measurements": {"summary": "Against measurements on deposited films, at their measured densities, this method's mean error, and its root-mean-square error in a change, were: Young's modulus 15% high and 31% (9 cases, and 4 with no value); index 31% high and 76% (10 cases, and 7 with no value); dielectric constant κ 4% low and 23% (13 cases, and 1 with no value). Over amorphous materials of all sorts, they were 1% high and 2% for 50 bond lengths, and 1% high and 13% for 53 coordination numbers. The index did no better than predicting no change. No formation energy or thermal conductivity was compared.", "properties": {"Young's modulus": {"bar": "missed, with an error in a change of 31%, against a bar of 22% and 143% for predicting no change", "least_change_taken_as_resolved": "37%"}, "dielectric constant κ": {"bar": "missed, with an error in a change of 23%, against a bar of 15% and 40% for predicting no change", "least_change_taken_as_resolved": "27%"}, "mean bond length": {"bar": "missed, with an error in a change of 2.7% among films, against a bar of 2% and 22% for predicting no change", "least_change_taken_as_resolved": "4%"}, "mean coordination number": {"bar": "missed, with an error in a change of 13% (15% among films), against a bar of 10% and 69% for predicting no change", "least_change_taken_as_resolved": "17%"}}, "failed": {"refractive index": "an error in a change of 76%, against a bar of 3.5% and 18% for predicting no change"}}, "atoms_in_the_cell": {"B": 65, "H": 8, "N": 29, "Si": 6}, "density_g_per_cm3": 2.475, "youngs_modulus_gpa": 263.737, "mean_coordination": 4.36, "mean_bond_length_angstrom": 1.679, "formation_energy_ev_per_atom": -0.381, "pressure_gpa": 2.696, "bulk_modulus_gpa": 179.26, "shear_modulus_gpa": 105.092, "failures": [], "structure_from_the_learned_potential": {"cubic_cell_side_angstrom": 9.519, "positions_angstrom": {"B": [[1.594, 0.03, 0.816], [3.896, 6.778, 6.075], [5.933, 5.976, 2.018], [2.902, 3.575, 8.917], [0.33, 5.744, 2.517], [7.32, 3.511, 2.623], [5.052, 2.188, 9.293], [2.977, 0.712, 9.133], [2.462, 1.482, 7.66], [5.003, 3.939, 3.108], [7.485, 4.585, 0.5], [9.465, 4.046, 3.735], [5.215, 4.37, 6.134], [8.545, 1.615, 2.725], [4.201, 8.319, 6.898], [4.755, 1.041, 3.448], [3.792, 0.209, 4.664], [1.166, 7.944, 0.236], [1.027, 5.451, 4.075], [8.518, 9.349, 8.281], [1.801, 4.017, 4.524], [1.878, 7.665, 8.221], [1.986, 2.1, 9.131], [3.752, 9.201, 3.01], [1.715, 3.004, 1.104], [3.936, 2.507, 3.146], [2.865, 5.459, 4.095], [2.22, 9.253, 3.916], [9.462, 3.014, 1.204], [6.551, 7.768, 3.555], [4.668, 8.283, 5.264], [4.207, 7.578, 3.024], [7.364, 4.511, 7.456], [6.988, 2.105, 0.831], [1.36, 1.162, 3.503], [9.279, 9.103, 6.76], [7.182, 3.922, 4.971], [5.252, 4.653, 8.794], [2.435, 2.144, 2.334], [1.074, 7.37, 5.505], [0.697, 4.564, 1.158], [8.992, 1.19, 7.282], [5.281, 6.928, 7.433], [9.461, 9.198, 0.254], [4.846, 0.244, 6.111], [0.135, 7.971, 8.247], [7.087, 8.115, 6.004], [3.596, 3.794, 4.37], [2.801, 9.069, 7.616], [1.647, 6.781, 3.143], [2.09, 1.067, 5.058], [2.696, 8.61, 9.361], [7.069, 8.51, 8.44], [2.293, 0.38, 2.27], [8.334, 6.493, 2.236], [0.748, 2.042, 7.971], [1.299, 8.376, 6.829], [4.138, 6.684, 0.321], [9.134, 5.095, 5.898], [1.191, 0.732, 6.557], [3.716, 5.777, 1.675], [2.343, 2.52, 4.012], [0.551, 1.573, 0.311], [5.035, 9.058, 0.357], [3.854, 1.149, 1.958]], "H": [[1.7, 4.019, 5.714], [9.036, 6.958, 8.218], [6.635, 1.053, 8.562], [5.816, 6.196, 5.483], [8.2, 1.77, 6.614], [3.046, 6.122, 5.118], [5.992, 0.61, 6.098], [5.913, 0.946, 3.62]], "N": [[6.894, 3.427, 1.281], [8.407, 8.592, 5.639], [6.595, 7.704, 7.363], [6.446, 1.929, 9.026], [4.392, 3.486, 9.028], [0.515, 6.075, 5.361], [8.591, 4.21, 4.877], [8.817, 3.11, 2.687], [1.277, 8.012, 4.068], [4.005, 8.117, 0.333], [9.405, 0.798, 3.48], [3.168, 6.482, 2.965], [6.43, 8.645, 0.275], [6.61, 4.038, 6.291], [7.927, 7.923, 2.915], [5.11, 5.89, 6.162], [6.147, 7.997, 4.898], [7.502, 1.144, 1.835], [4.883, 4.929, 2.06], [2.138, 4.576, 8.196], [4.209, 3.476, 5.715], [6.449, 3.776, 3.703], [9.026, 4.171, 0.271], [6.706, 4.712, 8.707], [5.562, 7.174, 2.734], [8.775, 4.852, 7.259], [4.595, 6.021, 8.579], [4.333, 0.976, 0.39], [7.3, 5.821, 1.524]], "Si": [[2.86, 6.062, 7.697], [0.408, 4.005, 8.193], [3.683, 1.87, 6.166], [1.669, 6.195, 1.006], [9.063, 8.74, 4.043], [7.773, 9.062, 1.281]]}}, "structure_relaxed_by_dft": {"cubic_cell_side_angstrom": 9.519, "positions_angstrom": {"B": [[1.612, 9.444, 0.866], [3.971, 6.884, 6.157], [5.923, 5.962, 2.032], [2.937, 3.51, 8.67], [0.322, 5.736, 2.488], [7.267, 3.512, 2.656], [5.044, 2.175, 9.255], [2.94, 0.689, 9.146], [2.471, 1.476, 7.689], [5.007, 3.97, 3.186], [7.428, 4.543, 0.527], [9.419, 4.046, 3.771], [5.211, 4.428, 6.135], [8.53, 1.612, 2.773], [4.182, 8.428, 6.895], [4.782, 1.03, 3.412], [3.844, 0.239, 4.639], [1.222, 7.851, 0.269], [0.965, 5.433, 4.076], [8.591, 9.382, 8.277], [1.763, 4.017, 4.528], [1.883, 7.645, 8.218], [1.931, 2.147, 9.108], [3.775, 9.19, 2.974], [1.568, 2.918, 1.156], [3.876, 2.475, 3.198], [2.79, 5.5, 4.085], [2.262, 9.244, 3.945], [9.396, 3.046, 1.295], [6.54, 7.772, 3.558], [4.742, 8.395, 5.313], [4.182, 7.578, 2.897], [7.359, 4.513, 7.487], [6.958, 2.072, 0.864], [1.368, 1.169, 3.538], [9.328, 9.168, 6.692], [7.161, 3.903, 5.024], [5.249, 4.642, 8.764], [2.412, 2.124, 2.341], [1.083, 7.357, 5.513], [0.672, 4.528, 1.164], [9.051, 1.24, 7.105], [5.327, 6.921, 7.431], [9.496, 9.085, 0.284], [4.935, 0.378, 6.094], [0.185, 7.986, 8.298], [7.101, 8.175, 5.998], [3.549, 3.762, 4.373], [2.774, 9.106, 7.643], [1.623, 6.765, 3.14], [2.152, 1.057, 5.09], [2.716, 8.565, 9.371], [7.085, 8.58, 8.456], [2.304, 0.363, 2.298], [8.331, 6.461, 2.226], [0.691, 2.03, 7.988], [1.295, 8.362, 6.848], [4.217, 6.667, 0.324], [9.125, 5.099, 5.929], [1.208, 0.719, 6.52], [3.731, 5.763, 1.625], [2.32, 2.522, 4.059], [0.585, 1.414, 0.328], [5.042, 9.054, 0.355], [3.843, 1.159, 1.943]], "H": [[1.655, 4.022, 5.72], [8.983, 7.039, 8.231], [6.646, 1.045, 8.558], [5.858, 6.278, 5.456], [8.185, 1.786, 6.502], [2.997, 6.118, 5.1], [6.093, 0.678, 5.984], [5.954, 0.946, 3.529]], "N": [[6.813, 3.387, 1.324], [8.42, 8.615, 5.622], [6.595, 7.789, 7.37], [6.449, 1.908, 9.043], [4.395, 3.463, 8.923], [0.468, 6.087, 5.36], [8.57, 4.198, 4.922], [8.75, 3.114, 2.74], [1.281, 8.001, 4.085], [4.051, 8.095, 0.27], [9.411, 0.799, 3.496], [3.142, 6.494, 2.941], [6.456, 8.684, 0.286], [6.586, 4.047, 6.33], [7.933, 7.902, 2.907], [5.15, 5.949, 6.127], [6.168, 8.026, 4.9], [7.542, 1.122, 1.843], [4.869, 4.912, 2.151], [2.151, 4.559, 8.065], [4.188, 3.543, 5.717], [6.419, 3.778, 3.756], [8.955, 4.084, 0.284], [6.698, 4.694, 8.728], [5.568, 7.165, 2.75], [8.776, 4.868, 7.299], [4.619, 6.009, 8.552], [4.3, 0.982, 0.357], [7.286, 5.794, 1.524]], "Si": [[2.88, 6.084, 7.647], [0.398, 4.022, 8.242], [3.731, 1.912, 6.202], [1.74, 6.07, 1.0], [9.087, 8.722, 4.037], [7.791, 9.022, 1.327]]}}, "run_times": ["melt and quenches on learned NEPs in LAMMPS, and an anneal on PET-MAD-S 1.6, 6 runs (103 to 108 atoms): 3,476 to 4,689 s each on 4 vCPUs (AMD EPYC, Intel Xeon).", "r²SCAN+rVV10 relaxation in VASP, 6 runs (103 to 108 atoms): 431 to 1,007 s each on 16 vCPUs (AMD EPYC).", "r²SCAN response to a field in VASP, 4 runs (103 to 108 atoms): 410 to 1,086 s each on 16 vCPUs (AMD EPYC, Intel Xeon).", "r²SCAN+rVV10 force constants in VASP, with no result, 3 runs: 361 to 559 s each on 16 vCPUs (AMD EPYC).", "r²SCAN+rVV10 elastic constants in VASP, with no result: 499 s on 16 vCPUs (AMD EPYC).", "HSE06 levels in VASP, 4 runs (103 to 108 atoms): 48 to 86 s each on 16 vCPUs (AMD EPYC, Intel Xeon).", "r²SCAN optical spectrum in VASP, 4 runs (103 to 108 atoms): 163 to 336 s each on 16 vCPUs (AMD EPYC).", "r²SCAN+rVV10 force constants in VASP (108 atoms): 430 s on 16 vCPUs (AMD EPYC).", "r²SCAN+rVV10 elastic constants in VASP, 5 runs (103 to 108 atoms): 856 to 1,697 s each on 16 vCPUs (AMD EPYC)."]}